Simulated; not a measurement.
{"formula": "La2NCl3", "space_group": "Ibam", "property": "infrared spectrum", "method": {"name": "r²SCAN, from the harmonic vibrations at Γ and the Born charges", "program": "dft", "known_error": "In our tests of r²SCAN on 200 measured infrared and Raman lines of 41 crystals, half of the frequencies were within 1.6% and nine in ten within 7%, soft ones worst, but no intensity was compared with a measurement."}, "notes": ["By symmetry, the optical modes are 4Ag + 6B1g + 4B2g + 4B3g, seen in Raman spectra alone; 3B1u + 5B2u + 5B3u, seen in infrared spectra alone; and 2Au, seen in neither.", "Only a few kinds of bond are examined in naming a mode's motion, so it may also stretch others.", "The lines are at their harmonic, transverse frequencies. Stability away from Γ wasn't calculated. Intensities are areas, averaged over directions and for a mole of the formula as it's written. A relative one has the largest as 100, and is null where symmetry forbids the line. Brackets give the direction of the field that is absorbed. Only the main shares of the kinetic energy are given.", "The remaining notes are on the crystal's structure and ground state.", "The gap of a halide in r²SCAN is typically 25 to 35% too narrow, by our tests."], "caution": "Some of these results are doubtful; see the notes after them.", "values": {"infrared_active_lines": 13, "strongest_line_cm-1": 333, "its_intensity_km_per_mol": 1660, "total_intensity_km_per_mol": 3926, "highest_polar_longitudinal_frequency_cm-1": 549, "lines": [{"frequency_cm-1": 28, "symmetry": "B1u (∥ c)", "relative_intensity": 11, "raman_active": false, "kinetic_energy": "Cl 83%, La 17%"}, {"frequency_cm-1": 64, "symmetry": "Au", "relative_intensity": null, "raman_active": false, "kinetic_energy": "Cl 97%"}, {"frequency_cm-1": 68, "symmetry": "B2g", "relative_intensity": null, "raman_active": true, "kinetic_energy": "Cl 66%, La 33%"}, {"frequency_cm-1": 71, "symmetry": "B3u (∥ a)", "relative_intensity": 0, "raman_active": false, "kinetic_energy": "Cl 65%, La 32%"}, {"frequency_cm-1": 75, "symmetry": "B1g", "relative_intensity": null, "raman_active": true, "kinetic_energy": "La 91%"}, {"frequency_cm-1": 88, "symmetry": "B3g", "relative_intensity": null, "raman_active": true, "kinetic_energy": "La 90%"}, {"frequency_cm-1": 90, "symmetry": "Ag", "relative_intensity": null, "raman_active": true, "kinetic_energy": "Cl 98%"}, {"frequency_cm-1": 105, "symmetry": "B1g", "relative_intensity": null, "raman_active": true, "kinetic_energy": "Cl 89%"}, {"frequency_cm-1": 109, "symmetry": "B2u (∥ b)", "relative_intensity": 0, "raman_active": false, "kinetic_energy": "La 59%, Cl 39%"}, {"frequency_cm-1": 109, "symmetry": "B2g", "relative_intensity": null, "raman_active": true, "kinetic_energy": "La 58%, Cl 42%"}, {"frequency_cm-1": 122, "symmetry": "B2u (∥ b)", "relative_intensity": 5, "raman_active": false, "kinetic_energy": "Cl 78%, La 22%"}, {"frequency_cm-1": 131, "symmetry": "B1u (∥ c)", "relative_intensity": 4, "raman_active": false, "kinetic_energy": "Cl 90%"}, {"frequency_cm-1": 132, "symmetry": "B3u (∥ a)", "relative_intensity": 0, "raman_active": false, "kinetic_energy": "La 72%, Cl 28%"}, {"frequency_cm-1": 132, "symmetry": "B3g", "relative_intensity": null, "raman_active": true, "kinetic_energy": "Cl 92%"}, {"frequency_cm-1": 147, "symmetry": "Ag", "relative_intensity": null, "raman_active": true, "kinetic_energy": "La 92%"}, {"frequency_cm-1": 147, "symmetry": "B2u (∥ b)", "relative_intensity": 3, "raman_active": false, "kinetic_energy": "Cl 69%, La 30%"}, {"frequency_cm-1": 149, "symmetry": "B2g", "relative_intensity": null, "raman_active": true, "kinetic_energy": "Cl 91%"}, {"frequency_cm-1": 158, "symmetry": "B3g", "relative_intensity": null, "raman_active": true, "kinetic_energy": "Cl 95%"}, {"frequency_cm-1": 176, "symmetry": "B1g", "relative_intensity": null, "raman_active": true, "kinetic_energy": "La 88%"}, {"frequency_cm-1": 176, "symmetry": "Au", "relative_intensity": null, "raman_active": false, "kinetic_energy": "La 97%"}, {"frequency_cm-1": 185, "symmetry": "B3u (∥ a)", "relative_intensity": 27, "raman_active": false, "kinetic_energy": "Cl 79%, La 20%"}, {"frequency_cm-1": 194, "symmetry": "B3u (∥ a)", "relative_intensity": 0, "raman_active": false, "kinetic_energy": "Cl 97%"}, {"frequency_cm-1": 197, "symmetry": "B2u (∥ b)", "relative_intensity": 19, "raman_active": false, "kinetic_energy": "Cl 82%, La 17%"}, {"frequency_cm-1": 206, "symmetry": "Ag", "relative_intensity": null, "raman_active": true, "kinetic_energy": "La 76%, Cl 24%"}, {"frequency_cm-1": 210, "symmetry": "B1g", "relative_intensity": null, "raman_active": true, "kinetic_energy": "Cl 91%"}, {"frequency_cm-1": 213, "symmetry": "Ag", "relative_intensity": null, "raman_active": true, "kinetic_energy": "Cl 70%, La 30%"}, {"frequency_cm-1": 290, "symmetry": "B1g", "relative_intensity": null, "raman_active": true, "kinetic_energy": "Cl 99%"}, {"frequency_cm-1": 333, "symmetry": "B1u (∥ c)", "relative_intensity": 100, "raman_active": false, "kinetic_energy": "N 96%", "motion": "stretches La–N"}, {"frequency_cm-1": 336, "symmetry": "B3g", "relative_intensity": null, "raman_active": true, "kinetic_energy": "N 97%", "motion": "stretches La–N"}, {"frequency_cm-1": 358, "symmetry": "B2g", "relative_intensity": null, "raman_active": true, "kinetic_energy": "N 99%", "motion": "stretches La–N"}, {"frequency_cm-1": 464, "symmetry": "B3u (∥ a)", "relative_intensity": 32, "raman_active": false, "kinetic_energy": "N 93%", "motion": "stretches La–N"}, {"frequency_cm-1": 493, "symmetry": "B2u (∥ b)", "relative_intensity": 35, "raman_active": false, "kinetic_energy": "N 93%", "motion": "stretches La–N"}, {"frequency_cm-1": 559, "symmetry": "B1g", "relative_intensity": null, "raman_active": true, "kinetic_energy": "N 98%", "motion": "stretches La–N"}]}, "structure": {"cell": {"a": 6.946, "b": 13.829, "c": 6.171}, "sites": [["La", "8j", 0.177, 0.0937, 0], ["N", "4a", 0, 0, 0.25], ["Cl", "4b", 0.5, 0, 0.25], ["Cl", "8j", 0.1886, 0.8031, 0]], "relaxed_in": "r²SCAN", "starting_structure": "a calculated one from the Materials Project"}, "ground_state": {"method": "r²SCAN", "program": "dft", "energy_above_hull_meV_per_atom": 0, "magnetic_order": "none"}, "notes_on_the_results": {"notes": ["The Born charges, as means over directions and each element's atoms, are 3.88 for La, −3.51 for N and −1.42 for Cl. A line's dipole needn't follow from the mean Born charges, since their principal values run from −4.66 to −2.85 for N and from −2.16 to −0.79 for Cl.", "The polar mode at 28 cm⁻¹ is so soft that a small error in the forces would move it far.", "The remaining notes are on the crystal's structure and ground state.", "Learned potentials relaxed some other structures of this formula and put them higher, and DFT didn't calculate them, so one may still be lower."]}, "run_times": {"this_property": ["r²SCAN DFPT Γ-point phonons, permittivity and Born charges with their ground state (12 atoms, 32 k-points, further k-points of its own for the field's response): 24 s on 16 vCPUs (AMD EPYC)."]}}